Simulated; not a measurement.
{"formula": "AcH2F", "space_group": "P6_3/mmc", "property": "effective masses", "method": {"name": "r²SCAN without spin–orbit coupling or phonons, as the bare bands' conductivity masses, averaged over each edge's carriers at 300 K", "program": "The DFT code and BoltzTraP2 26.3.1", "known_error": "In our tests against HSE06 with spin–orbit coupling, r²SCAN's mean masses were 8% off for the electrons of 12 semiconductors and 13% off for the holes of nine, which were mostly too light."}, "notes": ["A carrier's mass is the harmonic mean over directions.", "The distance to the next band is the least at one k-point, among the states within 0.1 eV of the edge.", "The remaining notes are on the crystal's structure and ground state.", "The gap in r²SCAN is typically 20 to 30% too narrow, by our tests."], "values": {"electron_mass_mₑ": 1.5, "electron_masses_by_direction_mₑ": {"in the ab plane": 1.9, "along c": 1.0}, "electron_density_of_states_mass_mₑ": 2.5, "effective_density_of_conduction_states_at_300_K_per_cm3": 9.8e+19, "conduction_bottom_at": "K", "distance_to_the_next_conduction_band_eV": 0.62, "hole_mass_mₑ": 0.45, "hole_masses_by_direction_mₑ": {"in the ab plane": 0.67, "along c": 0.27}, "hole_density_of_states_mass_mₑ": 0.48, "effective_density_of_valence_states_at_300_K_per_cm3": 8.3e+18, "valence_top_at": "Γ", "distance_to_the_next_valence_band_eV": 0.99}, "structure": {"cell": {"a": 4.279, "c": 7.492}, "sites": [["Ac", "2c", "1/3", "2/3", 0.25], ["H", "4f", "1/3", "2/3", 0.5894], ["F", "2b", 0, 0, 0.25]], "relaxed_in": "r²SCAN", "starting_structure": "a calculated one from the Alexandria database"}, "ground_state": {"method": "r²SCAN", "program": "dft", "energy_above_hull_meV_per_atom": 35, "magnetic_order": "none"}, "run_times": {"this_property": ["r²SCAN single point with band energies, 4 runs (8 atoms, 81 k-points): from 5 s (bands at 10 k-points) to 14 s (bands at 167 k-points) on 4 vCPUs (Intel Xeon), summing to 35 s.", "r²SCAN single point with band energies, 2 runs (8 atoms, 81 k-points, bands at 320 k-points): 8 to 10 s each on 16 vCPUs (Intel Xeon).", "BoltzTraP2, band interpolation and Boltzmann transport (8 atoms, 3 bands, 261 irreducible k-points): 30 s on 4 vCPUs (AMD EPYC).", "Together these used 9.1 vCPU-minutes."]}}